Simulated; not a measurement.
{"formula": "Na2BeSiO4", "space_group": "P2_1/c", "property": "doping limits", "method": {"name": "r²SCAN supercells of the charged native defects, at one k-point, corrected for their size, and set against HSE06's band edges", "program": "VASP 6.6.1, with our DFT code for the band edges and the permittivity, and pydefect 0.10.1 for the correction", "known_error": "Where two crystals' limits differed by 0.75 eV or more, the one with the lower value had reached the higher measured carrier density in 26 of 26 p-type pairs, mostly against three oxides, and 36 of 47 n-type ones, and in wide gaps the limits can be too hopeful by 0.7 eV or more."}, "notes": ["The limits are from vacancies of Na, Be, Si and O; the vacancy of a whole SiO₄ ion; interstitial Na, Be, Si and O; the antisites O on Na, O on Be, O on Si, Na on O, Be on O, Be on Na, Si on O, Si on Na, Si on Be, Na on Be and Be on Si. Of the sites of O, only three were calculated. Net charges are in brackets, with any spin. With its electrons paired, each is taken at its usual charges, or, if it has none, at growing charges of both signs, up to one that is too great for it, and beyond 4 only as far as its ions' full charges lead. Unpaired electrons are tried where one of those states has a level for them. A listed state needn't be the defect's stable one anywhere in the gap, and at a high charge may include carriers that the host traps beside it. No molecular ion was calculated as an interstitial. The supercell has 128 atoms, and its images lie 12.1 Å apart. There, at one mean-value k-point, away from Γ, VASP relaxed 165 defect structures with PBEsol, and then, with r²SCAN, each defect's best at each charge that it held. A relaxation stops, often at its first step in the second functional, once it is predicted to gain under 4 meV more in the first or 8 meV in the second, and that gain is counted. One that runs out of steps may have up to 50 meV left. The size correction (after Kumagai and Oba) uses a static permittivity of 4.8 to 7.7 by axis.", "A limit is the Fermi level at which the first of these native defects costs nothing, and says nothing of whether a dopant dissolves or is shallow.", "The remaining notes are on the crystal's structure and ground state.", "The gap in r²SCAN is typically 20 to 30% too narrow, by our tests."], "caution": "Some of these results are doubtful; see the notes after them.", "values": {"host_band_gap_eV": 6.53, "p_type_limit_above_valence_band_eV": 0.71, "n_type_limit_below_conduction_band_eV": 0.67, "growth_for_these_limits": "the best for each doping", "are_only_lower_bounds": true}, "structure": {"cell": {"a": 7.023, "b": 4.938, "c": 9.896, "beta": 90.03}, "sites": [["Na", "4e", 0.0015, 0.2097, 0.1102], ["Na", "4e", 0.2642, 0.6837, 0.1397], ["Be", "4e", 0.499, 0.6582, 0.412], ["Si", "4e", 0.278, 0.156, 0.3419], ["O", "4e", 0.0605, 0.2354, 0.3756], ["O", "4e", 0.3143, 0.6635, 0.8787], ["O", "4e", 0.3174, 0.207, 0.1807], ["O", "4e", 0.4385, 0.168, 0.9254]], "relaxed_in": "r²SCAN", "starting_structure": "a calculated one from the Materials Project"}, "ground_state": {"method": "r²SCAN", "program": "our DFT code", "energy_above_hull_meV_per_atom": 0, "magnetic_order": "none"}, "notes_on_the_results": {"notes": ["Aligned by the mean electrostatic potential, HSE06's valence-band top lies 0.83 eV below r²SCAN's, and its conduction-band bottom 0.20 eV above r²SCAN's, whose gap is 5.49 eV with the supercell's settings. The chemical potentials are bounded by the crystal's competing phases, calculated in our DFT code with r²SCAN at 0 K, and by O₂ at 1000 K and 1 bar, with free energies from CODATA and the NIST-JANAF tables. Any lower form of its own formula is ignored.", "p-type limit: 0.71 eV, counted from the valence-band top into the gap. With the Fermi level there, interstitial Na (+) and Si on Be (2+) cost nothing. This is in the growth that favours p-type doping most, with chemical potentials, counted from the elements at 0 K, of −2.15 eV for Na, −4.86 eV for Be, −7.87 eV for Si and −1.10 eV for O, in equilibrium with O₂ gas at 1000 K and 1 bar and solid BeO from the Materials Project.", "In that growth, with the Fermi level at the valence-band top, the formation energies, in the order in which the donors would pin it, are −0.71 eV for interstitial Na (+), −1.42 eV for Si on Be (2+), −0.77 eV for the O vacancy (2+), −1.10 eV for Na on O (3+), −1.45 eV for the SiO₄ vacancy (4+), −0.34 eV for interstitial Be (2+), 0.35 eV for Si on Na (3+), 0.81 eV for the SiO₄ vacancy (3+, spin 1/2), 1.14 eV for Be on O (4+), 0.35 eV for Be on Na (+), 1.91 eV for interstitial Si (4+), 5.07 eV for Si on O (5+, spin 1/2), 2.13 eV for Na on O (2+, spin 1/2), 4.15 eV for Be on O (3+, spin 1/2), 4.52 eV for interstitial Si (3+, spin 1/2), 6.23 eV for Si on O (4+), 3.19 eV for Si on Na (2+, spin 1/2), 5.06 eV for Be on O (2+), 8.56 eV for Si on O (3+, spin 1/2), 6.19 eV for O on Si (2+), 3.26 eV for Si on Be (+, spin 1/2), 3.56 eV for the O vacancy (+, spin 1/2), 3.97 eV for O on Na (+), 4.75 eV for Na on O (+), 4.84 eV for interstitial Be (+, spin 1/2), 5.03 eV for O on Be (+, spin 1/2), 10.44 eV for Si on O (2+), 5.94 eV for O on Si (+, spin 1/2), 9.51 eV for Be on O (+, spin 1/2) and 14.72 eV for Si on O (+, spin 1/2). Where a defect costs more at a greater charge, by these energies it never takes that charge with the Fermi level in the gap. For Si on O (6+) there is only a rough estimate from PBEsol, by which it would pin the Fermi level later. Interstitial Na (+) has 6 O at 2.21 to 2.69 Å, 3 Na at 2.37 Å and 2 Be at 2.57 Å.", "n-type limit: 0.67 eV, counted from the conduction-band bottom into the gap. With the Fermi level there, the Na vacancy (−) costs nothing. This is in the growth that favours n-type doping most, with chemical potentials, counted from the elements at 0 K, of 0.00 eV for Na, −0.84 eV for Be, −0.14 eV for Si and −5.11 eV for O, in equilibrium with elemental Na, solid BeO from the Materials Project and solid NaSi from the Materials Project.", "In that growth, with the Fermi level at the conduction-band bottom, the formation energies, in the order in which the acceptors would pin it, are −0.67 eV for the Na vacancy (−), −0.54 eV for Be on Si (2−), −0.40 eV for the Be vacancy (2−), −0.12 eV for Na on Be (−), 1.83 eV for O on Na (3−), 3.02 eV for the Si vacancy (4−), 3.16 eV for O on Be (4−), 1.72 eV for interstitial O (2−), 7.77 eV for O on Si (6−), 2.72 eV for Si on O (2−), 4.56 eV for O on Be (3−, spin 1/2), 4.72 eV for the Si vacancy (3−, spin 1/2), 8.87 eV for O on Si (5−, spin 1/2), 3.88 eV for O on Na (2−, spin 1/2), 7.97 eV for Be on O (4−), 8.01 eV for O on Si (4−), 7.01 eV for Be on O (3−, spin 1/2), 5.35 eV for Be on O (2−, spin 1), 2.69 eV for Be on Si (−, spin 1/2), 2.94 eV for Si on O (−, spin 1/2), 6.36 eV for O on Be (2−), 9.94 eV for O on Si (3−, spin 1/2), 3.66 eV for the Be vacancy (−, spin 1/2), 4.38 eV for interstitial O (−, spin 1/2), 5.20 eV for Be on O (−, spin 1/2), 6.04 eV for O on Na (−), 12.85 eV for O on Si (2−) and 10.20 eV for O on Be (−, spin 1/2). Where a defect costs more at a greater charge, by these energies it never takes that charge with the Fermi level in the gap. Around the Na vacancy (−), its 6 nearest O (at first 2.30 to 2.64 Å away) move about 0.1 Å outwards.", "HSE06 often falls short in a gap this wide. DD-RSH-CAM, a hybrid whose exact exchange follows the crystal's screening in r²SCAN, puts the band edges 9.3 eV apart, by our DFT code and without spin–orbit coupling. In oxides that is often 0.5 eV or more too wide. With its edges in place of HSE06's, the same defects would give a p-type limit of 2.71 eV and an n-type limit of 1.43 eV. That can't be trusted across so large a difference, but the limits from HSE06 are probably too hopeful.", "O on Na (3+), O on Na (2+), O on Be (2+), O on Be (4+), O on Be (3+), O on Si (4+) and O on Si (3+) are left out, since each doesn't hold that charge here, and takes electrons from the valence band or from distant atoms. Na on O (−), Si on O (4−) and Si on O (3−) are left out, since each doesn't hold that charge here, and gives electrons to the conduction band or to distant atoms. O on Si (−) is left out, since it gave no energy, so a limit may in truth lie deeper in the gap. Whether a defect holds a charge was tested only in PBEsol or r²SCAN, so a state that is left out might be held with the Fermi level between r²SCAN's band edge and HSE06's. The p-type limit lies beyond r²SCAN's own band edge, so such a state could pin the Fermi level sooner. One of the runs for O on Na (3−) gave no usable energy, so a cheaper form may have been missed.", "A self-trapped hole in the perfect crystal, which isn't counted here, costs nothing with the Fermi level 1.04 eV above the valence-band top, so by this method it pins the Fermi level there first."]}, "run_times": {"this_property": ["Our DFT code, r²SCAN single point (32 atoms, 32 k-points): 15 s on 4 vCPUs (Intel Xeon 6975P-C).", "Our DFT code, HSE06 single point with band energies (32 atoms, 18 k-points, bands at 1 k-point): 2.2 min on 16 vCPUs (Intel Xeon).", "Our DFT code, r²SCAN single point with band energies (32 atoms, 72 k-points, bands at 4 k-points): 41 s on 4 vCPUs (Intel Xeon Platinum 8488C).", "Our DFT code, r²SCAN DFPT Γ-point phonons, permittivity and Born charges with their ground state (32 atoms, 32 k-points, further k-points of its own for the field's response): 40 s on 16 vCPUs (AMD EPYC).", "pydefect, finite-size charge corrections, 223 runs: 2 to 3 s each on 4 vCPUs (AMD EPYC), summing to 9.2 min.", "Our DFT code, r²SCAN DFPT permittivity and Born charges with their ground state (32 atoms, 32 k-points, further k-points of its own for the field's response): 25 s on 4 vCPUs (AMD EPYC 9R45).", "Our DFT code, RPA@r²SCAN dielectric matrix at one q-point with its ground state (32 atoms, 2 k-points, 1,432 empty bands, 150 eV screening cutoff): 49 s on 16 vCPUs (AMD EPYC).", "Our DFT code, DD-RSH-CAM single point (32 atoms, 18 k-points): 34 s on 16 vCPUs (AMD EPYC 9R45).", "Our DFT code, DD-RSH-CAM's screened stand-in single point with band energies (32 atoms, 18 k-points, bands at 1 k-point): 1.7 min on 16 vCPUs (Intel Xeon).", "Its runs, timed or not, include those on the perfect crystal, and any on an element, but not those behind its hull of competing phases."]}}